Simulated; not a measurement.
{"formula": "DyAl3", "space_group": "R-3m", "property": "Raman spectrum", "method": {"name": "harmonic modes at Γ, from force constants by perturbation theory in r²SCAN", "program": "Our DFT code, with our own scripts for the modes and their symmetries", "known_error": "In our tests on 8 metals, half of 23 measured Raman lines were met within 2.1%, but three were 13 to 15% off."}, "notes": ["The lines' areas aren't calculated.", "The k-points can move a metal's low modes far: in our tests a denser mesh raised one by half in one metal, and made a large imaginary one real in another.", "Our tests of these vibrations against measurement had no crystal with a partly filled 4f shell in the core.", "The remaining notes are on the crystal's structure and ground state.", "Dy is calculated as trivalent, with its 4f electrons held in the core, so their moment and levels are left out. Its PAW file is pslibrary's, regenerated with an added f projector that was set by agreement with VASP."], "caution": "Some of these results are doubtful; see the notes after them.", "structure": {"cell": {"a": 6.154, "c": 21.04}, "sites": [["Dy", "3a", 0, 0, 0], ["Dy", "6c", 0, 0, 0.218], ["Al", "9e", 0.5, 0, 0], ["Al", "18h", 0.1468, 0.8532, 0.5564]], "relaxed_in": "r²SCAN", "starting_structure": "a calculated one from the Materials Project"}, "values": {"lines_allowed_by_symmetry": 7, "strongest_line_cm-1": null, "strongest_line_percent_of_area": null, "strongest_line_efficiency_1e-9_per_cm_per_sr": null, "total_efficiency_1e-9_per_cm_per_sr": null, "lines": [{"frequency_cm-1": 111, "symmetry": "Eg", "kinetic_energy_and_motion": "Dy 94%"}, {"frequency_cm-1": 127, "symmetry": "A1g", "kinetic_energy_and_motion": "Dy 96%"}, {"frequency_cm-1": 205, "symmetry": "Eg", "kinetic_energy_and_motion": "Al 99%"}, {"frequency_cm-1": 232, "symmetry": "Eg", "kinetic_energy_and_motion": "Al 100%"}, {"frequency_cm-1": 272, "symmetry": "A1g", "kinetic_energy_and_motion": "Al 98%"}, {"frequency_cm-1": 294, "symmetry": "Eg", "kinetic_energy_and_motion": "Al 95%"}, {"frequency_cm-1": 305, "symmetry": "A1g", "kinetic_energy_and_motion": "Al 98%"}], "optical_modes_by_where_symmetry_allows_them": {"Raman": "3A1g + 4Eg", "infrared": "5A2u + 7Eu", "neither Raman nor infrared": "2A1u + A2g"}}, "ground_state": {"method": "r²SCAN", "program": "our DFT code", "energy_above_hull_meV_per_atom": 0, "magnetic_order_without_4f_moments": "none"}, "notes_on_the_results": {"notes": ["In r²SCAN the crystal has no gap, so any laser would be in resonance.", "A separate calculation of its harmonic spectrum, by frozen waves, found no imaginary mode at its own wavevectors."]}, "run_times": {"this_property": ["Our DFT code, r²SCAN DFPT Γ-point phonons with their ground state (12 atoms, 448 k-points): 12 min on 16 vCPUs (Intel Xeon)."]}}